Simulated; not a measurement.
{"formula": "La5Ag", "space_group": "P4/mmm", "property": "optical response and colour of a metal", "method": {"name": "r²SCAN", "program": "dft", "known_error": "In our tests on 21 metals, its reflectance near 633 nm missed the measured one by 4 percentage points in the median, but by 19 to 28 in copper, TiN and AuAl₂, and in an earlier test by 38 in VN."}, "notes": ["The spectrum is that of independent particles, without local fields or spin–orbit coupling. The free electrons' damping isn't calculated, but taken as 0.1 eV. The transitions between bands are smeared by 0.1 eV, and their lifetimes, which would smooth peaks and dips, are left out.", "A reflectance is a flat surface's at normal incidence, and the colour is that of its mirror reflection in daylight. They and ε are means over polarisations. The film is free-standing and has that mean ε, and the sunlight is AM1.5G. The sphere is far smaller than the wavelength, and a value for a range is a mean over photon energy. The dip is the lowest clear local minimum from 390 to 750 nm, and its place is only rough.", "These are the figures of the magnetic order that is given, and can change much with that order. The plasma energy and colour can be far off if the moments are false. r²SCAN misplaces the f levels of La, so the transitions from or to them are unreliable.", "The lowest plasmon is taken as the first energy at which ε₁ rises through zero with an ε₂ under 2, or under 5 if that zero is sharp. The strongest peak of energy loss can lie far higher. Over 8 eV ε₁ often grazes zero, so the plasmon can be many eV wide, and another zero could have counted. Its energy hasn't been tested against measurement.", "The remaining notes are on the crystal's structure and ground state.", "r²SCAN can give a metal moments that are too large, or that the real one lacks, and can choose the wrong order."], "structure": {"cell": {"a": 3.825, "c": 14.322}, "sites": [["La", "1a", 0, 0, 0], ["La", "2g", 0, 0, 0.368], ["La", "2h", 0.5, 0.5, 0.1827], ["Ag", "1d", 0.5, 0.5, 0.5]], "relaxed_in": "r²SCAN", "starting_structure": "a calculated one from the Alexandria database"}, "values": {"unscreened_plasma_energy_of_free_electrons_eV": 2.88, "least_unscreened_plasma_energy_over_polarisations_eV": 2.19, "polarisation_of_plasmon_and_onset": "across c", "lowest_plasmon_eV": 9.31, "interband_onset_eV": null, "reflectance_percent": {"450 nm": 65, "550 nm": 62, "633 nm": 62, "650 nm": 63}, "permittivity_at_633_nm": {"ε1": -7.7, "ε2": 21}, "dip_in_reflectance": {"wavelength_nm": 600, "reflectance_percent": 61}, "interband_ε2": {"0.5 eV": 61, "0.75 eV": 55, "1 eV": 43, "1.25 eV": 39, "1.5 eV": 30, "2 eV": 20, "3 eV": 8.6, "5 eV": 3.4}, "plasmonic_quality_−ε1/ε2_at_633_nm": 0.37, "colour_CIELAB": {"L*": 83, "a*": 1, "b*": -2, "C*": 3}, "sunlight_absorbed_by_an_opaque_piece_percent": 36, "daylight_through_a_10_nm_film_percent": 22, "width_of_hyperbolic_range_eV": 0.0, "absorption_of_a_small_sphere_in_water_um2_per_um3": {"400 to 700 nm": 17, "700 to 1350 nm": 4.3}, "mean_interband_ε2_from_800_to_2500_nm": 45}, "ground_state": {"method": "r²SCAN", "program": "dft", "energy_above_hull_meV_per_atom": 0, "magnetic_order": "antiferromagnetic"}, "notes_on_the_results": {"notes": ["The free electrons' plasma energy is 2.88 eV (3.2 across c and 2.2 along c). The plasmon is given for light polarised across c, where the crystal conducts best. That polarisation's ε₁ first rises through zero at 0.57 eV, but with an ε₂ of 63 that is too damped to count as a plasmon. The lowest zero that is sharp, or has little loss, is the plasmon at 9.31 eV.", "For light polarised across c, the ε₂ of the transitions between bands is already over 1 at 0.3 eV, the lowest energy that is looked at, so no onset is given. A clear window, in which it stays under 1 just above the plasmon, is looked for only where the plasmon lies under 5 eV.", "At 633 nm, depending on the polarisation, it reflects 61% across c and 65% along c, a contrast of 4 points.", "The absorption of a small sphere of it in water has no strong, clear peak between 0.5 and 5 eV, but rises to 149 μm² per μm³ by 5 eV. The sphere's plasmon needs ε₁ near −3.5 and a small ε₂.", "From 0.81 eV to 1.16 eV, ε₁ is negative for one polarisation and positive for another, and that is the widest of several such stretches. But to count as hyperbolic it has to be larger in size than ε₂ in both, and no such range is 0.05 eV wide. Within that stretch it comes nearest at 1.11 eV, where ε is −4.9 + 42i across c and 5.4 + 49i along c."]}, "run_times": {"this_property": ["r²SCAN single point with independent-particle optics (6 atoms, 486 k-points, 156 bands, k·p interpolation between the k-points, spin-polarised): 4.6 min on 4 vCPUs (AMD EPYC)."]}}